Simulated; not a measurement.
{"series": "S in place of Rh at the grain boundaries of RhAl (CsCl type)", "what_changes": "the boundary", "about": "These values are gathered from the members' own records, and the series may have further members that aren't given here. A pair of members is compared in the methods that have both. The methods disagree on it if two put it in opposite orders, each by more than any stated margin, and it's otherwise too close to tell if one is within that margin. Signs are counted likewise. A percentage is null where the mean size is within the margin. Agreement between methods doesn't show that they're right.", "quantities": [{"quantity": "segregation energy, in eV: the guest's lowest form at the boundary less its lowest in the bulk, so negative where it's bound", "methods_and_checks": ["r²SCAN relaxations, from a learned potential's search, with the other methods as single points on those structures, scaled to their own lattices. They're at 0 K, with one guest in a small periodic cell. A guest is kept to its named sort of site, in the bulk too, though it may prefer another. In our tests on 6 cases in conducting compounds, twice the area moved the lowest segregation energy by 0.03 eV on average (3% of the mean size, and at most 0.05 eV), and the change in the work of separation by 0.02 eV on average (2% of the mean size, and at most 0.03 eV). Harder searches on other potentials found a form over 0.05 eV lower, in the bulk or at the boundary, in 1 of 20 random cases, and on the faces in 1 of 20. The wider cells were of NiAl, RuAl and TiN, the searches were in those, ZrN and TaN, and neither had a silicide or an antisite. The perfect crystal's energy, from which a segregation energy counts, is corrected to a cell of 432 sites, by r²SCAN's change there, in every method. Too few measurements could be compared to pass or fail our segregation energies in conducting compounds. Against the only one, a loosely measured free energy in NiAl, r²SCAN bound the guest too strongly, by 438% of the measured size."], "members": [{"member": "Σ3 (112)[1-10] symmetric tilt boundary", "r²SCAN": -1.4, "PBEsol": -1.27, "RPBE": -1.2}, {"member": "Σ5 (310)[001] symmetric tilt boundary", "r²SCAN": -2.05, "PBEsol": -1.85, "RPBE": -1.71}, {"member": "Σ3 (111)[1-10] symmetric tilt boundary", "r²SCAN": -1.71, "PBEsol": -1.6, "RPBE": -1.39}], "agreement": {"margin": 0.05, "all methods": {"on_each_member's_sign": {"agree": 3, "disagree": 0}, "on_each_pair's_order": {"agree": 3, "disagree": 0}}, "PBEsol against r²SCAN": {"on_each_member's_sign": {"agree": 3, "disagree": 0}, "on_each_pair's_order": {"agree": 3, "disagree": 0}, "mean_difference": 0.147, "mean_absolute_difference_as_percent_of_the_mean_size": 8.5, "mean_absolute_difference_in_changes_between_members_as_percent_of_their_mean_size": 13.8}, "RPBE against r²SCAN": {"on_each_member's_sign": {"agree": 3, "disagree": 0}, "on_each_pair's_order": {"agree": 3, "disagree": 0}, "mean_difference": 0.287, "mean_absolute_difference_as_percent_of_the_mean_size": 16.7, "mean_absolute_difference_in_changes_between_members_as_percent_of_their_mean_size": 21.5}}}, {"quantity": "change in the ideal work of separation, in eV for each guest, when the boundary is parted into two free faces, with the guest in its lowest form on or just under either face", "methods_and_checks": ["r²SCAN relaxations, from a learned potential's search, with the other methods as single points on those structures, scaled to their own lattices. They're at 0 K, with one guest in a small periodic cell. A guest is kept to its named sort of site, in the bulk too, though it may prefer another. In our tests on 6 cases in conducting compounds, twice the area moved the lowest segregation energy by 0.03 eV on average (3% of the mean size, and at most 0.05 eV), and the change in the work of separation by 0.02 eV on average (2% of the mean size, and at most 0.03 eV). Harder searches on other potentials found a form over 0.05 eV lower, in the bulk or at the boundary, in 1 of 20 random cases, and on the faces in 1 of 20. The wider cells were of NiAl, RuAl and TiN, the searches were in those, ZrN and TaN, and neither had a silicide or an antisite. Too few measurements could be compared to pass or fail our changes to cohesion in conducting compounds. r²SCAN had the right sign for 0 of 2 guests that mechanical tests find to strengthen NiAl's boundaries, or for 2 of 2 with the guest left where the cut finds it. No other compound was checked."], "members": [{"member": "Σ3 (112)[1-10] symmetric tilt boundary", "r²SCAN": -3.21, "PBEsol": -2.92, "RPBE": -2.74}, {"member": "Σ5 (310)[001] symmetric tilt boundary", "r²SCAN": -3.04, "PBEsol": -2.69, "RPBE": -2.73}, {"member": "Σ3 (111)[1-10] symmetric tilt boundary", "note": "A form on the faces that relaxed about 0.7 eV lower isn't counted, since in it the guest and another defect lie apart. So its faces are metastable, and the value of a guest that disturbs them is unsure by up to about 0.3 eV. ", "r²SCAN": -3.11, "PBEsol": -2.61, "RPBE": -2.82}], "agreement": {"margin": 0.05, "all methods": {"on_each_member's_sign": {"agree": 3, "disagree": 0}, "on_each_pair's_order": {"agree": 0, "disagree": 2, "too_close_to_tell": 1}}, "PBEsol against r²SCAN": {"on_each_member's_sign": {"agree": 3, "disagree": 0}, "on_each_pair's_order": {"agree": 2, "disagree": 1}, "mean_difference": 0.38, "mean_absolute_difference_as_percent_of_the_mean_size": 12.2, "mean_absolute_difference_in_changes_between_members_as_percent_of_their_mean_size": 123.5}, "RPBE against r²SCAN": {"on_each_member's_sign": {"agree": 3, "disagree": 0}, "on_each_pair's_order": {"agree": 1, "disagree": 1, "too_close_to_tell": 1}, "mean_difference": 0.357, "mean_absolute_difference_as_percent_of_the_mean_size": 11.4, "mean_absolute_difference_in_changes_between_members_as_percent_of_their_mean_size": 105.9}}}]}